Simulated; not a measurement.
{"formula": "Rb3Be2F8", "space_group": "R-3m", "property": "plasma frequency and Fermi velocity", "method": {"name": "r²SCAN", "program": "The DFT code and BoltzTraP2 26.3.1", "known_error": "In our tests on 28 metals, its plasma frequencies missed the measured ones by 13% in the median and were mostly too high, most of all in the magnets Fe and FeSn, at 1.7 and 2.6 times the measured."}, "notes": ["BoltzTraP2 interpolated the bands from 299 irreducible k-points. The sums over the Fermi surface are at 300 K, without spin–orbit coupling. The plasma frequency is Drude's, unscreened. All electrons are taken to have one mean free path λ, which isn't calculated. Correlations that make electrons heavier are left out.", "These are the figures of the magnetic order that is given, and can change much with that order.", "The remaining notes are on the crystal's structure and ground state.", "r²SCAN can give a metal moments that are too large, or that the real one lacks, and can choose the wrong order."], "caution": "The crystal's structure or ground state is in some doubt; see the notes after the results.", "structure": {"cell": {"a": 5.752, "c": 21.385}, "sites": [["Rb", "3a", 0, 0, 0], ["Rb", "6c", 0, 0, 0.2069], ["Be", "6c", 0, 0, 0.4123], ["F", "6c", 0, 0, 0.3397], ["F", "18h", 0.1473, 0.8527, 0.5653]], "relaxed_in": "r²SCAN", "starting_structure": "a calculated one from the Alexandria database"}, "values": {"plasma_frequency_eV": 0.44, "rms_fermi_velocity_1e5_m_per_s": 0.31, "resistivity_times_mean_free_path_1e-16_ohm_m2": 85.3, "lowest_plasma_frequency_eV": 0.34, "highest_plasma_frequency_eV": 0.6, "resistivity_times_mean_free_path_along_best_axis_1e-16_ohm_m2": 54.0, "resistivity_times_mean_free_path_along_worst_axis_1e-16_ohm_m2": 120, "spin_polarisation_of_current_percent": -100}, "ground_state": {"method": "r²SCAN", "program": "dft", "energy_above_hull_meV_per_atom": 48, "magnetic_order": "ferromagnetic", "kind_of_order_is_decided_in_this_method": false}, "notes_on_the_results": {"notes": ["The plasma frequency is 0.34 eV in the ab plane and 0.60 along c, with a root mean square of 0.44.", "The resistivity times λ is 120 × 10⁻¹⁶ Ω m² in the ab plane and 54.0 along c, with a harmonic mean of 85.3.", "The mean plasma frequency is 0.00 eV for the majority spin and 0.44 eV for the minority spin, which add in squares. In these sums the two spins have 0.00 and 1.22 states per eV and atom. With one relaxation time, the current's spin polarisation is 100%, in favour of the minority spin.", "The remaining notes are on the crystal's structure and ground state.", "The magnetic order is undecided, since the lowest states are too close to rank with confidence.", "The crystal's carriers and moments are those of holes in its anions' p bands. A functional without exact exchange spreads such holes too far, and so can a hybrid on the same symmetric structure. A real crystal would probably trap them, on single anions or in bonds between two, and not be a magnetic metal."]}, "run_times": {"this_property": ["r²SCAN single point with band energies, 5 runs (13 atoms, 784 k-points, spin-polarised): from 11 s (bands at 49 k-points) to 23 s (bands at 299 k-points) on 16 vCPUs, summing to 91 s.", "BoltzTraP2, band interpolation and Boltzmann transport, 3 runs (13 atoms, 15 bands): from 4 s (49 irreducible k-points) to 4 s (299 irreducible k-points) on 4 vCPUs (AMD EPYC), summing to 12 s.", "Together these used 25 vCPU-minutes."]}}